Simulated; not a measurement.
{"formula": "Na2IrH2F8", "space_group": "C2/m", "property": "electric field gradients and quadrupole couplings", "method": {"name": "r²SCAN", "program": "dft", "known_error": "These runs use the DFT code's usual PAW data, as the ground state did."}, "notes": ["The gradients are for atoms at rest. Vzz is the tensor's principal value of largest size. A coupling is the size of eQVzz/h, for the isotope's tabulated quadrupole moment Q (Stone, IAEA, INDC(NDS)-0833, 2021). A site's number counts its element's sites in the structure's order.", "Spin–orbit coupling is left out, which can move the gradients at and beside Ir. In our tests it moved some heavy elements' by next to nothing, and Bi's in Bi₂Se₃ by over half.", "The gradients are those of the magnetic state, whose order, uneven filling of the orbitals or slight distortion can give a site a gradient or an asymmetry that the structure's symmetry forbids. Where it makes a site's atoms differ, the largest is given. An NQR line leaves out the hyperfine field of that order, which would split it.", "Our tests had no ²H.", "The gradient at Ir depends on how its open d shell is filled, which spin–orbit coupling, left out here, can change. In our tests on four salts of Fe with nearly degenerate d orbitals, the splittings were mostly 1.6 to 3 times too large.", "The remaining notes are on the crystal's structure and ground state.", "The magnetic orders were compared without spin–orbit coupling, which is strong on Ir, and can change which is lowest.", "r²SCAN can choose the wrong magnetic order, or give one to a crystal that really has none."], "caution": "The crystal's structure or ground state is in some doubt; see the notes after the results.", "structure": {"cell": {"a": 7.352, "b": 8.032, "c": 5.506, "beta": 114.43}, "sites": [["Na", "4g", 0, 0.2643, 0], ["Ir", "2c", 0, 0, 0.5], ["H", "4i", 0.352, 0, 0.2764], ["F", "4i", 0.1438, 0, 0.263], ["F", "4i", 0.4675, 0, 0.2355], ["F", "8j", 0.1643, 0.1693, 0.7367]], "relaxed_in": "r²SCAN", "starting_structure": "a guess, made by putting other elements into another crystal's structure, and relaxing or resizing it with learned potentials"}, "values": {"sites": {"Na": {"Vzz_1e21_V_per_m2": 0.35, "asymmetry": 0.76, "isotope": "23Na", "quadrupole_coupling_size_MHz": 0.868, "highest_NQR_line_MHz": 0.474}, "Ir": {"Vzz_1e21_V_per_m2": -35.8, "asymmetry": 0.0, "Vzz_axis": "towards a neighbouring F", "isotope": "191Ir", "quadrupole_coupling_size_MHz": 707, "highest_NQR_line_MHz": 353}, "H": {"Vzz_1e21_V_per_m2": 2.97, "asymmetry": 0.0, "isotope": "2H", "quadrupole_coupling_size_MHz": 0.205, "highest_NQR_line_MHz": 0.154}, "F1": {"Vzz_1e21_V_per_m2": 17.7, "asymmetry": 0.06}, "F2": {"Vzz_1e21_V_per_m2": 20.0, "asymmetry": 0.06}, "F3": {"Vzz_1e21_V_per_m2": 16.4, "asymmetry": 0.34}}}, "ground_state": {"method": "r²SCAN", "program": "dft", "energy_above_hull_meV_per_atom": 0, "magnetic_order": "ferromagnetic", "kind_of_order_is_decided_in_this_method": false}, "notes_on_the_results": {"notes": ["By Löwdin's projections in the DFT code, Ir's d orbitals hold 6.71 electrons, and dxy + dx²−y² − (dxz + dyz)/2 − dz² is −0.66, with z along the axis of Vzz. These counts move charge from anions to cations, so they compare only between sites with like neighbours, and to about 0.03 electron. A positive imbalance makes Vzz more positive, but uneven p orbitals, which aren't counted, often outweigh it.", "The gradient at Ir is less sure than the known error says.", "The remaining notes are on the crystal's structure and ground state.", "The magnetic order is undecided, since the lowest states are too close to rank with confidence.", "The gap depends on the order: in r²SCAN and on the same k-points, another state, with opposed spins and no net moment, has a gap that is 0.06 eV wider.", "Without a U, the gap in r²SCAN of a compound with moments on an open d shell can be several times too narrow.", "We don't give the band gap with spin–orbit coupling, which is in doubt."]}, "run_times": {"this_property": ["r²SCAN single point with electric field gradients (13 atoms, 294 k-points, spin-polarised): 88 s on 4 vCPUs (Intel Xeon).", "r²SCAN single point (13 atoms, 294 k-points, spin-polarised): 14 s on 16 vCPUs (AMD EPYC).", "Together these used 9.6 vCPU-minutes."]}}